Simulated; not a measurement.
{"formula": "Ca4AgIn3", "space_group": "P4/mmm", "property": "plasma frequency and Fermi velocity", "method": {"name": "r²SCAN", "program": "The DFT code and BoltzTraP2 26.3.1", "known_error": "In our tests on 28 metals, its plasma frequencies missed the measured ones by 13% in the median and were mostly too high, most of all in the magnets Fe and FeSn, at 1.7 and 2.6 times the measured."}, "notes": ["BoltzTraP2 interpolated the bands from 4212 irreducible k-points. The sums over the Fermi surface are at 300 K, without spin–orbit coupling. The plasma frequency is Drude's, unscreened. All electrons are taken to have one mean free path λ, which isn't calculated. Correlations that make electrons heavier are left out."], "structure": {"cell": {"a": 3.76, "c": 15.553}, "sites": [["Ca", "2g", 0, 0, 0.1174], ["Ca", "2g", 0, 0, 0.3742], ["Ag", "1c", 0.5, 0.5, 0], ["In", "1d", 0.5, 0.5, 0.5], ["In", "2h", 0.5, 0.5, 0.2464]], "relaxed_in": "r²SCAN", "starting_structure": "a calculated one from the Alexandria database"}, "values": {"plasma_frequency_eV": 5.52, "rms_fermi_velocity_1e5_m_per_s": 8.21, "resistivity_times_mean_free_path_1e-16_ohm_m2": 14.0, "lowest_plasma_frequency_eV": 4.96, "highest_plasma_frequency_eV": 5.78, "resistivity_times_mean_free_path_along_best_axis_1e-16_ohm_m2": 13.1, "resistivity_times_mean_free_path_along_worst_axis_1e-16_ohm_m2": 16.2}, "ground_state": {"method": "r²SCAN", "program": "dft", "energy_above_hull_meV_per_atom": 16, "magnetic_order": "none"}, "notes_on_the_results": {"notes": ["The plasma frequency is 5.78 eV in the ab plane and 4.96 along c, with a root mean square of 5.52. On their own k-mesh, these sums have 0.48 states per eV and atom at the Fermi level.", "The resistivity times λ is 13.1 × 10⁻¹⁶ Ω m² in the ab plane and 16.2 along c, with a harmonic mean of 14.0."]}, "run_times": {"this_property": ["r²SCAN single point with band energies (8 atoms, 256 k-points, bands at 45 k-points): 18 s on 4 vCPUs (AMD EPYC).", "r²SCAN single point with band energies, 11 runs (8 atoms, 256 k-points): from 9 s (bands at 110 k-points) to 40 s (bands at 2,106 k-points) on 16 vCPUs (AMD EPYC), summing to 3.4 min.", "BoltzTraP2, band interpolation and Boltzmann transport, 5 runs (8 atoms, 8 bands): from 13 s (45 irreducible k-points) to 37 s (1,539 irreducible k-points) on 4 vCPUs (AMD EPYC), summing to 2.1 min.", "BoltzTraP2, band interpolation and Boltzmann transport (8 atoms, 8 bands, 4,212 irreducible k-points): 97 s on 32 vCPUs (AMD EPYC).", "Together these used 1.9 vCPU-hours."]}}